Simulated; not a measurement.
{"formula": "Gd0.875Y0.125TaO4", "space_group": "C2/c", "property": "random alloy", "of": {"alloy": "Gd1-xYxTaO4", "x": 0.125}, "method": {"name": "r²SCAN on a special quasirandom cell of 96 atoms, at 0 K and without the entropy of mixing; the gap is HSE06's without spin–orbit coupling, from that cell's highest filled level to its lowest empty one", "program": "The DFT code, and icet 4.0 for the arrangement"}, "notes": ["The gap is that of one small arrangement, whose outermost levels may lie on a few atoms, so it can differ in a larger cell.", "In our tests two codes' mixing energies differed by up to 1.3 meV per atom, which here would be 0.07 eV in the interaction parameter.", "r²SCAN can choose the wrong magnetic order for an end member, or give one to a crystal that really has none.", "The cell holds only 2 Y atoms, so it is a rough stand-in for a random alloy.", "The distances are means over each shared site's 8 nearest atoms.", "Our list of phases has no other structure of this formula, so none was compared."], "structure": {"cell": {"a": 7.044, "b": 11.073, "c": 5.084, "beta": 130.36}, "sites": [[{"Gd": 0.875, "Y": 0.125}, "4e", 0, 0.1317, 0.25], ["Ta", "4e", 0, 0.6007, 0.25], ["O", "8f", 0.1549, 0.2915, 0.6606], ["O", "8f", 0.2397, 0.4685, 0.2082]], "relaxed_in": "r²SCAN", "starting_structure": "one between the relaxed GdTaO4 and YTaO4, both begun in the structure of GdTaO4, which is a calculated one from the Materials Project"}, "values": {"band_gap_eV": 5.73, "mixing_energy_meV_per_atom": 0.3, "interaction_parameter_eV_per_shared_site": 0.017, "formation_energy_eV_per_atom": -3.513, "net_spin_moment_μB_per_atom": 0.0, "mean_sizes_of_spin_moments_in_atomic_spheres_μB": {"Gd": 6.87}, "density_g_per_cm3": 8.65, "volume_Å3_per_atom": 12.59, "volume_above_vegards_law_percent": 0.0, "mean_nearest_neighbour_distances_Å": {"Gd–O": 2.4, "Y–O": 2.37}}, "ground_state": {"method": "r²SCAN", "program": "dft", "energy_above_hull_meV_per_atom": 5}, "notes_on_the_results": {"notes": ["Among measured and predicted phases the hull is of GdTaO4 (P2/c) and YTaO4 (P2/c), and lies 5 meV per atom below the end members in this structure, from which the mixing energy is taken.", "The cell's spins were started in the antiferromagnetic order that was found for GdTaO4. No other start was tried, so a lower state may exist, and a real alloy's spins may be disordered. The mixing energy is taken from each end member's own lowest state, which for YTaO4 has no moments.", "The search for the arrangement kept half of the Y atoms on the sites of each direction of spin, as a random alloy has them on average.", "The structure is the supercell's average, in GdTaO4's symmetry, and the atoms lie up to 0.03 Å from its sites. A learned potential took the relaxation's first steps, and DFT finished it.", "The formation energy is relative to ferromagnetic hcp Gd, hcp Y (ferromagnetic in r²SCAN, unlike the real metal; the moments lower it by about 40 meV per atom), bcc Ta and O₂ molecules."], "on_the_method": {"known_error": "In our tests on 35 oxides of early transition metals to which it gave over 4 eV, HSE06's gap was always wider than the measured one, mostly an edge of absorption, by 1.0 eV on average."}}, "run_times": {"this_property": ["r²SCAN single point, 10 runs: from 6 s (12 atoms, 60 k-points, spin-polarised) to 31 s (12 atoms, 288 k-points, spin-polarised) on 4 vCPUs (AMD EPYC), summing to 2.5 min.", "r²SCAN single point, 8 runs (spin-polarised): from 7 s (24 atoms, 30 k-points, light settings) to 15 min (96 atoms, 48 k-points) on 16 vCPUs, summing to 16 min.", "r²SCAN relaxation, 2 runs (12 atoms, 6 steps): 13 s (75 k-points) and 34 s (60 k-points, spin-polarised) on 4 vCPUs.", "r²SCAN relaxation (96 atoms, 8 k-points, spin-polarised, 4 steps): 82 s on 16 vCPUs (Intel Xeon).", "r²SCAN single point with band energies, 6 runs (12 atoms): from 8 s (75 k-points, bands at 27 k-points) to 1.9 min (288 k-points, bands at 27 k-points, spin-polarised) on 4 vCPUs, summing to 4.0 min.", "r²SCAN single point with band energies, 3 runs: from 10 s (12 atoms, 75 k-points, bands at 110 k-points) to 13 min (96 atoms, 48 k-points, bands at 23 k-points, spin-polarised) on 16 vCPUs, summing to 25 min.", "r²SCAN+SOC single point with band energies (12 atoms, 45 k-points, bands at 13 k-points): 3.8 min on 4 vCPUs (Intel Xeon 6975P-C).", "The learned potential PET-MAD, first guess at the structure, which DFT may not use (12 atoms): 16 s on 4 vCPUs (Intel Xeon).", "The learned potential PET-OMat, relaxations of the shaken end members, with the choice of their supercell (96 atoms): 29 s on 4 vCPUs (Intel Xeon).", "icet and the learned potential PET-OMat, search for a special quasirandom structure, and its relaxation to start DFT from, 2 runs (96 atoms): 21 to 26 s each on 4 vCPUs.", "HSE06 single point with band energies (96 atoms, 4 k-points, bands at 1 k-point, spin-polarised): 7.3 min on 32 vCPUs (Intel Xeon).", "Together these used 16 vCPU-hours.", "Of these, the runs added for a random alloy's supercell (methods run: r²SCAN, a learned potential, HSE06) used 16 vCPU-hours.", "A calculation may also rest on runs that weren't added for it.", "Its runs, timed or not, include those on its pure end members."]}}